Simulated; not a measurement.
{"material": "HfO2 with Ge on 25% of the cation sites, stress-free", "series": ["HfO2 with 8 X on cation sites, in a cell of 32 formula units, stress-free: the element X changes", "HfO2 with n Ge on cation sites, in a cell of 32 formula units, stress-free: the number n changes", "Fluorite oxides with 8 Ge on cation sites, in a cell of 32 formula units, stress-free: the host changes"], "method": "Plane-wave PAW DFT in our DFT code, with static nuclei, in a neutral periodic cell of 32 formula units, Hf24Ge8O64. Structures were searched with the learned potential PET-MAD, which also proposed the steps, and relaxed on r²SCAN+rVV10's forces at the k-point (¼, ¼, ¼). Values in r²SCAN, PBEsol and LDA are each relaxed again in that functional, on its own lattice, and HSE06's are single points on the r²SCAN+rVV10 structures. Energies, gaps and charges are taken on four k-points that include Γ, after a search for lower electronic states, which also tries spin in the main method, and in the others if the gap is narrow. A gap is between the last filled and the first empty level there, a defect's included. The smooth cutoff is centred at 570 eV, or 510 eV in HSE06. The cell's edges are free and its angles held, but for the monoclinic phase's own. The polar phase's long axis is a, its polar and spacer layers alternate along b, and its polar axis is c. Space groups are those of the pure oxides. Each phase was tested for a plateau by relaxing its atoms further, towards 0.001 eV/Å, and then its cell if they moved, and any fall of over 0.5 meV per formula unit was kept. The cations are in one fixed quasi-random arrangement. VASP 6.6.1 repeated the r²SCAN+rVV10 points at (¼, ¼, ¼) and 600 eV. Coordinations are Hoppe's effective ones, with their weighted bond lengths. The search for the tetragonal phase leans against forms in which Hf and Zr lose their eighth bond, and of two searches for a sevenfold phase, one that keeps it whole is preferred to one that half collapses. Two cells' levels are lined up by the mean electrostatic potential at their O atoms. There is no vibrational, surface or interface energy.", "known_errors": ["The checks against measurements give mean differences, for r²SCAN+rVV10 unless another method is named. Our marks were set beforehand. A value's is in brackets, and changes between compositions or stresses have to be within 50% of their size, with 80% going the right way.", "The polar phase's lattice constants, against measured ones of HfO2 with Ce, Y or Zr and of ZrO2: 0.6% off on 16 values (mark 1%). This met our marks.", "The HSE06 gap, against a film of Hf0.5Zr0.5O2: 6% too high on 1 value (mark 10%). This met our marks.", "The tetragonal phase's energy over the monoclinic's at 0 K, against the heats of that change in hot HfO2 and ZrO2: 28% too high on 2 values (mark 30%); the change is 98% off. This missed our marks.", "Whether the dopants with which one lab found a high remanent polarisation (Y, La, Sr, Ba, Nd, Sm and Er) favour polar over monoclinic HfO2, at 6.25%, more than those with a low one (Al, Ga, In, Mg, Co and Ni): 42 of 42 pairs go the right way. This met our marks. The order within either group wasn't tested.", "Which way HfO2's phases move with more Y, Sr, Ba, Mg or Ce, against experiment: 5 of 6 go the right way. This met our marks. The wrong one is Mg's.", "Other dopants weren't checked, nor the effects of vacancies or strain.", "VASP's r²SCAN+rVV10 differs by 6% on 23 energies (of 36 meV per formula unit on average).", "In undoped crystals, on 33 energies (of 47 meV per formula unit on average), the differences from the RPA are 6% for r²SCAN+rVV10, 33% for r²SCAN, 13% for PBEsol, 35% for LDA and 50% for HSE06.", "A doped cell's stress-free phases are searched twice, the second time harder. So a lower form may remain.", "Another quasi-random arrangement of the dopants changed 84 energies between phases by 24% on average, and 28 meV per formula unit at most."], "doubts": ["Some of these results are doubtful; see the notes after them."], "energy_over_the_monoclinic_phase_meV_per_formula_unit": {"antipolar orthorhombic (Pbca)": {"r²SCAN+rVV10": 126.6, "r²SCAN": 141.8, "PBEsol": 130.5, "LDA": 117.9, "HSE06": 146.7, "r²SCAN+rVV10 in VASP": 124.3, "methods_agree_on_the_sign": "yes"}, "tetragonal (P4₂/nmc)": {"r²SCAN+rVV10": 3.2, "r²SCAN": 11.1, "PBEsol": 16.0, "LDA": 8.4, "HSE06": 12.4, "r²SCAN+rVV10 in VASP": 6.8, "methods_agree_on_the_sign": "yes"}, "non-polar orthorhombic (Pbcn)": {"r²SCAN+rVV10": 9.9, "r²SCAN": -0.5, "PBEsol": 23.2, "HSE06": -7.0, "r²SCAN+rVV10 in VASP": 12.1, "methods_agree_on_the_sign": "no among these, but there is no value in LDA"}}, "lowest_of_these": {"r²SCAN+rVV10": "monoclinic", "r²SCAN": "Pbcn or monoclinic (within 2 meV)", "PBEsol": "monoclinic", "LDA": "monoclinic", "HSE06": "Pbcn", "r²SCAN+rVV10 in VASP": "monoclinic"}, "r²SCAN+rVV10_over_the_polar_phase_in_two_other_quasi_random_arrangements_searched_once_meV_per_formula_unit": ["no polar phase was found", "no polar phase was found"], "phases": {"polar orthorhombic (Pca2₁)": {"search": "PET-MAD relaxed 27 starts, of which 0 kept this phase, and r²SCAN+rVV10 refined 2.", "not_found": "In r²SCAN+rVV10 it relaxed to a structure nearer to the tetragonal phase. It ended 0.37 Å rms from the pure tetragonal phase, with 2 atoms over 0.7 Å from its sites, and 35% of the way to the Pbcn phase. That end lies at +3.2 meV per formula unit from the monoclinic phase."}, "monoclinic (P2₁/c)": {"search": "PET-MAD relaxed 51 starts, of which 51 kept this phase, and r²SCAN+rVV10 refined 2.", "r²SCAN+rVV10": {"a_b_c_A": [5.343, 5.011, 4.973], "angles_deg": [90.0, 90.0, 96.4], "volume_per_cation_site_A3": 33.08, "by_element": {"Ge": {"coordination": 5.5, "bond_A": 1.908, "bader_charge_e": 2.53}, "Hf": {"coordination": 6.1, "bond_A": 2.094, "bader_charge_e": 2.72}, "O": {"coordination": 2.9, "bond_A": 2.035, "bader_charge_e": -1.34}}}, "r²SCAN": {"a_b_c_A": [5.364, 5.024, 4.986], "angles_deg": [90.0, 90.0, 96.5]}, "PBEsol": {"a_b_c_A": [5.335, 5.017, 4.998], "angles_deg": [90.0, 90.0, 97.1]}, "LDA": {"a_b_c_A": [5.278, 4.974, 4.961], "angles_deg": [90.0, 90.0, 97.1]}, "gap_eV": {"r²SCAN+rVV10": 4.02, "r²SCAN": 4.0, "PBEsol": 3.19, "LDA": 3.29, "HSE06": 5.16}}, "antipolar orthorhombic (Pbca)": {"search": "PET-MAD relaxed 67 starts, of which 51 kept this phase, and r²SCAN+rVV10 refined 4.", "r²SCAN+rVV10": {"a_b_c_A": [5.111, 4.991, 5.031], "volume_per_cation_site_A3": 32.08, "by_element": {"Ge": {"coordination": 5.0, "bond_A": 1.875, "bader_charge_e": 2.51}, "Hf": {"coordination": 6.6, "bond_A": 2.125, "bader_charge_e": 2.73}, "O": {"coordination": 2.9, "bond_A": 2.039, "bader_charge_e": -1.34}}}, "r²SCAN": {"a_b_c_A": [5.123, 5.005, 5.046]}, "PBEsol": {"a_b_c_A": [5.116, 4.995, 5.034]}, "LDA": {"a_b_c_A": [5.062, 4.947, 4.986]}, "gap_eV": {"r²SCAN+rVV10": 3.6, "r²SCAN": 3.62, "PBEsol": 2.89, "LDA": 3.05, "HSE06": 4.75}}, "tetragonal (P4₂/nmc)": {"search": "PET-MAD relaxed 83 starts, of which 67 kept this phase, and r²SCAN+rVV10 refined 5.", "r²SCAN+rVV10": {"a_b_c_A": [5.271, 4.938, 4.999], "volume_per_cation_site_A3": 32.53, "by_element": {"Ge": {"coordination": 4.8, "bond_A": 1.853, "bader_charge_e": 2.52}, "Hf": {"coordination": 6.2, "bond_A": 2.105, "bader_charge_e": 2.73}, "O": {"coordination": 2.7, "bond_A": 2.014, "bader_charge_e": -1.34}}, "rms_shift_from_the_pure_phase_A": 0.37, "share_of_Hf_and_Zr_with_eight_bonds_of_those_that_vacancies_allow": 0.38}, "r²SCAN": {"a_b_c_A": [5.3, 4.948, 5.012]}, "PBEsol": {"a_b_c_A": [5.265, 4.945, 5.004]}, "LDA": {"a_b_c_A": [5.195, 4.904, 4.96]}, "gap_eV": {"r²SCAN+rVV10": 4.32, "r²SCAN": 4.3, "PBEsol": 3.56, "LDA": 3.68, "HSE06": 5.48}}, "non-polar orthorhombic (Pbcn)": {"search": "PET-MAD relaxed 51 starts, of which 51 kept this phase, and r²SCAN+rVV10 refined 2.", "r²SCAN+rVV10": {"a_b_c_A": [5.553, 4.809, 5.063], "volume_per_cation_site_A3": 33.8, "by_element": {"Ge": {"coordination": 5.7, "bond_A": 1.917, "bader_charge_e": 2.55}, "Hf": {"coordination": 5.8, "bond_A": 2.071, "bader_charge_e": 2.73}, "O": {"coordination": 2.8, "bond_A": 2.02, "bader_charge_e": -1.34}}}, "r²SCAN": {"a_b_c_A": [5.597, 4.804, 5.085]}, "PBEsol": {"a_b_c_A": [5.561, 4.818, 5.069]}, "gap_eV": {"r²SCAN+rVV10": 4.29, "r²SCAN": 4.22, "PBEsol": 3.52, "HSE06": 5.44}}}, "r²SCAN+rVV10_structure_of_the_polar_start's_end": {"cell_A": [[10.542, 0.0, 0.0], [0.0, 9.876, 0.0], [0.0, 0.0, 9.998]], "fractional_positions": {"Ge": "0.9891 0.9891 0.0122; 0.2165 0.5151 0.2725; 0.5283 0.2844 0.2932; 0.5272 0.5053 0.5225; 0.4661 0.7506 0.7561; 0.7343 0.4927 0.2352; 0.7355 0.5091 0.7594; 0.7756 0.7424 0.0122", "Hf": "0.9896 0.9923 0.5120; 0.9973 0.2341 0.2685; 0.0024 0.2261 0.7787; 0.0085 0.4809 0.0210; 0.0138 0.4907 0.5246; 0.9903 0.7489 0.2454; 0.9976 0.7477 0.7595; 0.2549 0.0211 0.2973; 0.2583 0.9960 0.7951; 0.2769 0.2696 0.0591; 0.2485 0.2546 0.5395; 0.2322 0.4888 0.7785; 0.2603 0.7660 0.0282; 0.2404 0.7512 0.5115; 0.5038 0.0089 0.0395; 0.5108 0.0128 0.5301; 0.5052 0.2589 0.7697; 0.4955 0.5252 0.0105; 0.4785 0.7550 0.2899; 0.7356 0.9904 0.2701; 0.7289 0.9722 0.7809; 0.7558 0.2442 0.9993; 0.7640 0.2561 0.5197; 0.7614 0.7317 0.4961", "O": "0.1644 0.1482 0.1727; 0.1029 0.1330 0.4126; 0.1622 0.1221 0.6699; 0.0849 0.0809 0.9003; 0.0948 0.3919 0.1791; 0.1838 0.3992 0.4145; 0.0972 0.3642 0.6581; 0.1584 0.3525 0.9174; 0.1538 0.6337 0.1393; 0.0785 0.6167 0.3746; 0.1616 0.6101 0.6305; 0.0644 0.5827 0.8569; 0.0816 0.8860 0.1177; 0.1412 0.8750 0.3735; 0.0926 0.8648 0.6226; 0.1584 0.8322 0.8702; 0.4264 0.1756 0.1853; 0.3543 0.1217 0.4385; 0.4140 0.0977 0.6882; 0.3387 0.1045 0.9477; 0.3336 0.4359 0.1616; 0.4390 0.3848 0.4129; 0.3463 0.3554 0.6789; 0.4184 0.3555 0.9260; 0.4252 0.6776 0.1165; 0.3183 0.6391 0.3550; 0.4191 0.6165 0.6138; 0.3240 0.6101 0.9023; 0.3373 0.9122 0.1515; 0.3904 0.8772 0.4218; 0.3323 0.8403 0.6713; 0.4129 0.8655 0.9012; 0.6686 0.1212 0.1321; 0.6003 0.1468 0.3916; 0.6613 0.1125 0.6388; 0.5972 0.1264 0.8958; 0.5908 0.3899 0.1535; 0.6851 0.3834 0.3727; 0.5912 0.3600 0.6161; 0.6618 0.3918 0.8757; 0.6742 0.6145 0.1008; 0.5857 0.6238 0.3936; 0.6712 0.5934 0.6163; 0.5574 0.6259 0.8450; 0.5737 0.8985 0.1925; 0.6486 0.8873 0.4284; 0.5789 0.8636 0.6786; 0.6642 0.8685 0.9454; 0.9149 0.1163 0.1138; 0.8507 0.1190 0.3760; 0.9146 0.1470 0.6180; 0.8379 0.1217 0.8629; 0.8443 0.3810 0.1501; 0.9253 0.3523 0.4174; 0.8399 0.3969 0.6643; 0.9125 0.3491 0.9142; 0.9175 0.6478 0.0797; 0.8251 0.6184 0.3299; 0.9163 0.6478 0.5966; 0.8139 0.6434 0.8480; 0.8250 0.8550 0.1513; 0.8943 0.8616 0.3897; 0.8417 0.8801 0.6446; 0.9044 0.8715 0.9050"}}, "notes_on_the_results": {"doubts": ["The cell that is listed as the monoclinic phase is strongly distorted, and lies 30% of the way to the polar phase.", "The cell that is listed as tetragonal is so only on average. It has distorted with the cell's own period, and only 38% of the Hf and Zr that could have eight bonds keep them. An undistorted tetragonal phase would lie higher.", "In LDA, the Pbcn phase relaxed to a structure nearer to the polar phase. It ended 0.29 Å rms from the pure polar phase, with 5 atoms over 0.7 Å from its sites, and 42% of the way to the Pbcn phase."]}, "run_times": ["one phase's search with PET-MAD, and its r²SCAN+rVV10 relaxations in our DFT code, 20 runs (96 atoms): 160 to 822 s each on 8 vCPUs (AMD EPYC).", "tighter r²SCAN+rVV10 relaxations of the phases in our DFT code, 9 runs (96 atoms): 84 to 830 s each on 8 vCPUs (Intel Xeon).", "r²SCAN+rVV10 single points in our DFT code, with a search for lower electronic states and Bader charges (96 atoms): 511 s on 16 vCPUs (AMD EPYC).", "the phases, bands and saddle relaxed again in r²SCAN, in our DFT code, with steps from PET-MAD (96 atoms): 288 s on 8 vCPUs (AMD EPYC).", "tighter r²SCAN relaxations of the phases in our DFT code (96 atoms): 870 s on 8 vCPUs (Intel Xeon).", "r²SCAN single points in our DFT code, with a search for lower electronic states (96 atoms): 240 s on 16 vCPUs (AMD EPYC).", "the phases, bands and saddle relaxed again in PBEsol, in our DFT code, with steps from PET-MAD (96 atoms): 222 s on 8 vCPUs (AMD EPYC).", "tighter PBEsol relaxations of the phases in our DFT code (96 atoms): 590 s on 8 vCPUs (Intel Xeon).", "PBEsol single points in our DFT code, with a search for lower electronic states (96 atoms): 68 s on 16 vCPUs (AMD EPYC).", "the phases, bands and saddle relaxed again in LDA, in our DFT code, with steps from PET-MAD (96 atoms): 496 s on 8 vCPUs (AMD EPYC).", "tighter LDA relaxations of the phases in our DFT code (96 atoms): 399 s on 8 vCPUs (Intel Xeon).", "LDA single points in our DFT code, with a search for lower electronic states (96 atoms): 53 s on 16 vCPUs (AMD EPYC).", "HSE06 single points in our DFT code, with a search for lower electronic states (96 atoms): 43 s on one H200."]}